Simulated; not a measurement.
{"formula": "BaCa2MgSi2O8", "space_group": "P-3m1", "property": "spin–orbit splittings at the band edges", "method": {"name": "r²SCAN with spin–orbit coupling", "program": "dft", "known_error": "In our tests on 11 semiconductors with no atom heavier than tellurium, r²SCAN's split-off energies were typically 5% under the measured ones (in Carrier and Wei, arXiv:cond-mat/0403409), while its gaps are usually too narrow, and its spin splittings have had only one test against measurement (Sakano et al., arXiv:1205.3005)."}, "notes": ["The bands, and so the gap, were made self-consistent with spin–orbit coupling, with no atom moved.", "The crystal has an inversion, which with time reversal keeps every level twofold, so no band's spins are split.", "The remaining notes are on the crystal's structure and ground state.", "The gap in r²SCAN is typically 20 to 30% too narrow, by our tests."], "caution": "The crystal's structure or ground state is in some doubt; see the notes after the results.", "structure": {"cell": {"a": 5.433, "c": 6.773}, "sites": [["Ba", "1a", 0, 0, 0], ["Ca", "2d", "1/3", "2/3", 0.3449], ["Mg", "1b", 0, 0, 0.5], ["Si", "2d", "1/3", "2/3", 0.7773], ["O", "2d", "1/3", "2/3", 0.0147], ["O", "6i", 0.1754, 0.8246, 0.6769]], "relaxed_in": "r²SCAN", "starting_structure": "a calculated one from the Alexandria database"}, "values": {"r²SCAN_gap_without_the_coupling_eV": 5.68, "r²SCAN_gap_with_the_coupling_eV": 5.69, "valence_top_at": "Γ", "conduction_bottom_at": "Γ", "valence_spin_splitting_meV": 0, "valence_spin_splitting_coefficient_α_eV_Å": 0, "conduction_spin_splitting_meV": 0, "conduction_spin_splitting_coefficient_α_eV_Å": 0}, "ground_state": {"method": "r²SCAN", "program": "dft", "energy_above_hull_meV_per_atom": 18, "magnetic_order": "none"}, "notes_on_the_results": {"notes": ["Without the coupling, neither edge is a threefold level that lies clear of the other bands, so no split-off energy is given.", "The remaining notes are on the crystal's structure and ground state.", "The crystal lies 18 meV per atom above another structure of this formula, a measured one (COD 1544333) in space group P-3."]}, "run_times": {"this_property": ["r²SCAN+SOC single point with band energies (14 atoms, 72 k-points, with a search for the band edges over many further k-points): 10 s on 16 vCPUs (AMD EPYC)."]}}